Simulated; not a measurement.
{"formula": "K3CuO2", "space_group": "P4_12_12", "property": "band gap under pressure", "method": {"name": "r²SCAN, from cells of slightly less and more volume with the shape and atoms relaxed, at 0 K", "program": "dft", "known_error": "In our tests of r²SCAN on nine mostly stiff crystals without moments, the gap's dE/d ln V was on average 1.0 eV from the measured one and its dE/dP 7 meV per GPa, though a soft crystal's error per GPa can be many times that."}, "notes": ["The remaining notes are on the crystal's structure and ground state.", "r²SCAN puts Cu's and Ag's filled d levels too high, so such a compound's gap is typically 0.8 to 1.5 eV too narrow, and can close."], "structure": {"cell": {"a": 8.563, "c": 13.178}, "sites": [["K", "4a", 0.0251, 0.0251, 0], ["K", "4a", 0.4419, 0.4419, 0], ["K", "8b", 0.0351, 0.4355, 0.0007], ["K", "8b", 0.1464, 0.7342, 0.8562], ["Cu", "8b", 0.2346, 0.236, 0.1668], ["O", "8b", 0.0251, 0.2365, 0.1674], ["O", "8b", 0.0564, 0.7323, 0.0787]], "relaxed_in": "r²SCAN", "starting_structure": "a calculated one from the Materials Project"}, "values": {"gap_slope_with_pressure_meV_per_GPa": 116, "gap_slope_with_log_volume_eV": -3.8, "least_direct_gap_slope_with_log_volume_eV": -3.8, "hydrostatic_bulk_modulus_GPa": 32.9}, "ground_state": {"method": "r²SCAN", "program": "dft", "energy_above_hull_meV_per_atom": 0, "band_gap_eV": 2.01, "magnetic_order": "none"}, "notes_on_the_results": {"notes": ["With 2% less and more volume (steps of 0.02 in ln V), and the shape and atoms relaxed, the pressure changes by +0.69 and −0.62 GPa, which is a bulk modulus of 32.9 GPa. Each 1% of volume changes a by 0.25% and c by 0.49%.", "The r²SCAN gap changes by +75 meV when squeezed and by −77 meV when stretched, so dE/d ln V is −3.80 eV and dE/dP is 115.7 meV per GPa.", "The gap stays direct, so the least direct gap has nearly the same slope."]}, "run_times": {"this_property": ["r²SCAN relaxation in a fixed cell, 5 runs (48 atoms, 36 k-points): from 43 s (1 step) to 69 s (4 steps) on 16 vCPUs (Intel Xeon), summing to 4.9 min.", "r²SCAN single point with band energies, 3 runs (48 atoms, 18 k-points, bands at 21 k-points): 37 to 43 s each on 16 vCPUs (Intel Xeon), summing to 1.9 min.", "Together these used 1.8 vCPU-hours."]}}